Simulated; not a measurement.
{"formula": "NaSrP", "space_group": "P-62m", "property": "second-order optical susceptibility", "method": {"name": "r²SCAN perturbation theory to third order, for the electrons at low frequency with the ions held, on the structure from r²SCAN+rVV10", "program": "The DFT code, with our own scripts for the figures over directions", "known_error": "In our tests on 17 crystals with gaps over 1.5 eV in r²SCAN, a main entry was typically 15% from the one measured with infrared light and at worst 3 times it, in NaNO₂, and small entries were far rougher."}, "notes": ["The response has local fields but no excitons, and keeps r²SCAN's own gap, which is about 1.8 eV on its k-mesh, though a mesh can miss the band edges.", "d is half of χ⁽²⁾, in Voigt's notation with x along a and z along c. Symmetry, and Kleinman's at low frequency, gives the entries that aren't listed, and all change sign in the inverted crystal.", "A powder's d is Kurtz and Perry's root mean square over orientations, which ignores phase matching. The largest d is a size, without its sign.", "The remaining notes are on the crystal's structure and ground state.", "The gap in r²SCAN+rVV10 is typically 20 to 30% too narrow, by our tests."], "structure": {"cell": {"a": 7.631, "c": 4.47}, "sites": [["Na", "3f", 0.2417, 0, 0], ["Sr", "3g", 0.5848, 0, 0.5], ["P", "1b", 0, 0, 0.5], ["P", "2c", "1/3", "2/3", 0]], "relaxed_in": "r²SCAN+rVV10", "starting_structure": "a calculated one from the Materials Project"}, "values": {"powder_d_pm_per_V": 11.9, "largest_d_with_pump_and_harmonic_polarised_alike_pm_per_V": 17.3, "light_polarised_for_that_d": "along a", "d_pm_per_V": {"d11": 17.3}, "refractive_indices_for_light_polarised": {"across c": 2.593, "along c": 2.582}, "miller_ratio_pm_per_V": 0.064}, "ground_state": {"method": "r²SCAN+rVV10", "program": "dft", "energy_above_hull_meV_per_atom": 0, "magnetic_order": "none"}, "notes_on_the_results": {"notes": ["Miller's ratio is the powder's d over the cube of the mean linear susceptibility. The run bounds its own numerical error at 0.01 pm/V in an entry of d."]}, "run_times": {"this_property": ["r²SCAN DFPT Raman tensors and χ⁽²⁾ with their ground state (9 atoms, 45 k-points, 396-point k-mesh for the density and further k-points of its own for the field's response): 3.9 min on 16 vCPUs (Intel Xeon)."]}}